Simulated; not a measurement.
{"material": "amorphous Al₂O₃ on Ge", "family": "amorphous insulators on silicon, germanium and other cubic channels", "design": {"channel": "Ge", "host": "Al", "guest": "Al", "share": 0.3, "nitrogen": 0}, "what": "one periodic stack of amorphous Al₂O₃ and Ge(001), with two interfaces", "formula": "Al60Ge88O106", "method": "A stack is periodic, with two abrupt interfaces on Ge(001), and has no native oxide, interlayer, hydrogen or fixed charge. The insulator has just enough extra anions to take the electrons of the faces' cut bonds. The insulator was melted and quenched between the faces by the learned potential PET-MAD, with every mass set to 25 u, under restraints that keep the channel whole, its back bonds free of anions, the anions apart and the film unpolarised. Then r²SCAN relaxed it for up to about eight steps at one k-point, with the channel's inner planes held, and lined up the two sides by the potentials at their atoms. The insulator's edges are medians over 6 cells of the glass alone, which PET-MAD quenched and r²SCAN relaxed. They are from PBE0 with 1/ε∞ of exact exchange, in one snapshot of PET-MAD's zero-point and 300 K vibrations. The channel's edges are HSE06's at r²SCAN's lattice, with the valence edge raised as spin–orbit coupling raises r²SCAN's. The code is our DFT code, but for the channel's lattice and spin–orbit shift and the glass's ε∞, which are VASP's.", "check_against_measurements": {"summary": "This method failed its check, against internal photoemission from one group on 12 channels and photoemission from seven groups on silicon. Between channels, a change in the insulator's conduction edge over the channel's valence edge was 0.68 eV off (root mean square), where 0.5 was allowed and predicting no change gives 0.70. A change of insulator was 0.69 eV off for electrons, against 0.64, and 0.87 for holes, against 0.92. Without silica, both were about twice as far off as predicting no change. Against internal photoemission, the conduction edges of insulators other than silica lay 0.5 eV too low on silicon, on average, and 0.5 eV too high on germanium. Barriers for holes were 0.7 eV too high on average, and Al₂O₃'s and HfO₂'s on silicon 0.9 to 2.3 eV too high. Nine of the alloy channels weren't compared, SiGe among them. The channel's gap, which the barrier for electrons subtracts, is unchecked, as are the density, the permittivity and the bonds.", "properties": {}}, "caveats": ["The potential feels no long-range field, and it sets where the ions near the interface end up, and so the interface's dipole. Melting eight pairs again in r²SCAN moved their mean barriers by up to 0.7 eV, and the standard errors leave that out.", "A stack has a gap if r²SCAN gives it over 0.3 eV at its one k-point. The others are averaged in, and the mean is unsound if they are the majority.", "By our own rule, a cell is partly crystallised if its cations' strongest Bragg peak is over half a perfect crystal's. Glassy ones have 0.15 to 0.4 of it, and some lie between.", "The hybrid's gaps of these glasses can miss those of real films by about 2 eV either way. Silica's is 9.9 eV against a measured 8.9 (Afanas'ev and Stesmans, 2000)."], "against_photoemission": "In this design's mean, the insulator's conduction edge over the channel's valence edge is 0.47 eV above one group's measured value, and the barrier for holes is 0.73 eV above what follows from that group's gap of the insulator.", "this_stack": {"electron_barrier_ev": 3.009, "hole_barrier_ev": 3.622, "r2scan_gap_at_one_k_point_ev": 0.803}, "mean_of_all_stacks": {"electron_barrier_ev": 2.698, "hole_barrier_ev": 3.934, "percent_with_a_gap": 90.0}, "partly_crystallised": false, "strongest_bragg_peak_of_the_cations": 0.167, "mean_atom_of_the_channel_faces": {"bonds_to_insulator_anions": 1.938, "bonds_to_insulator_cations": 0.062, "bonds_along_the_face": 0.125, "share_with_under_four_bonds": 0.0}, "largest_force_left_ev_angstrom": 0.163, "quench_ps": 14.1, "structure_from_learned_potential": {"lattice_angstrom": [[11.361, 0.0, 0.0], [0.0, 11.361, 0.0], [0.0, 0.0, 31.354]], "sites_fractional": [["Ge", 0.0371, 0.0246, 0.4553], ["Ge", 0.2465, 0.2377, 0.4606], ["Ge", 0.9669, 0.4588, 0.4533], ["Ge", 0.2708, 0.7701, 0.4489], ["Ge", 0.486, 0.0071, 0.4496], ["Ge", 0.7609, 0.2509, 0.452], ["Ge", 0.5219, 0.5388, 0.4625], ["Ge", 0.7355, 0.7479, 0.4512], ["Ge", 0.1279, 0.3709, 0.4114], ["Ge", 0.3675, 0.1386, 0.4061], ["Ge", 0.1297, 0.8823, 0.4066], ["Ge", 0.3835, 0.6251, 0.4089], ["Ge", 0.6195, 0.3799, 0.4142], ["Ge", 0.886, 0.1236, 0.4088], ["Ge", 0.6259, 0.8826, 0.4059], ["Ge", 0.8775, 0.624, 0.4113], ["Ge", 0.0057, 0.2504, 0.363], ["Ge", 0.2525, 0.0027, 0.3612], ["Ge", 0.0015, 0.7501, 0.3646], ["Ge", 0.2511, 0.4998, 0.3654], ["Ge", 0.5031, 0.257, 0.364], ["Ge", 0.7562, 0.0047, 0.3631], ["Ge", 0.5007, 0.7525, 0.3621], ["Ge", 0.7478, 0.5012, 0.3653], ["Ge", 0.125, 0.125, 0.317], ["Ge", 0.375, 0.375, 0.317], ["Ge", 0.125, 0.625, 0.317], ["Ge", 0.375, 0.875, 0.317], ["Ge", 0.625, 0.125, 0.317], ["Ge", 0.875, 0.375, 0.317], ["Ge", 0.625, 0.625, 0.317], ["Ge", 0.875, 0.875, 0.317], ["Ge", 0.0, 0.0, 0.2718], ["Ge", 0.25, 0.25, 0.2718], ["Ge", 0.0, 0.5, 0.2718], ["Ge", 0.25, 0.75, 0.2718], ["Ge", 0.5, 0.0, 0.2718], ["Ge", 0.75, 0.25, 0.2718], ["Ge", 0.5, 0.5, 0.2718], ["Ge", 0.75, 0.75, 0.2718], ["Ge", 0.125, 0.375, 0.2265], ["Ge", 0.375, 0.125, 0.2265], ["Ge", 0.125, 0.875, 0.2265], ["Ge", 0.375, 0.625, 0.2265], ["Ge", 0.625, 0.375, 0.2265], ["Ge", 0.875, 0.125, 0.2265], ["Ge", 0.625, 0.875, 0.2265], ["Ge", 0.875, 0.625, 0.2265], ["Ge", 0.0, 0.25, 0.1812], ["Ge", 0.25, 0.0, 0.1812], ["Ge", 0.0, 0.75, 0.1812], ["Ge", 0.25, 0.5, 0.1812], ["Ge", 0.5, 0.25, 0.1812], ["Ge", 0.75, 0.0, 0.1812], ["Ge", 0.5, 0.75, 0.1812], ["Ge", 0.75, 0.5, 0.1812], ["Ge", 0.125, 0.125, 0.1359], ["Ge", 0.375, 0.375, 0.1359], ["Ge", 0.125, 0.625, 0.1359], ["Ge", 0.375, 0.875, 0.1359], ["Ge", 0.625, 0.125, 0.1359], ["Ge", 0.875, 0.375, 0.1359], ["Ge", 0.625, 0.625, 0.1359], ["Ge", 0.875, 0.875, 0.1359], ["Ge", 0.0021, 0.0014, 0.0884], ["Ge", 0.2448, 0.2532, 0.0884], ["Ge", 0.9962, 0.5037, 0.091], ["Ge", 0.2483, 0.7545, 0.0915], ["Ge", 0.5001, 0.0042, 0.0922], ["Ge", 0.7496, 0.254, 0.0885], ["Ge", 0.5006, 0.5054, 0.0879], ["Ge", 0.7523, 0.7474, 0.0875], ["Ge", 0.1189, 0.385, 0.045], ["Ge", 0.3767, 0.1285, 0.0457], ["Ge", 0.1384, 0.8842, 0.0419], ["Ge", 0.381, 0.6444, 0.046], ["Ge", 0.6271, 0.3856, 0.0401], ["Ge", 0.8936, 0.1436, 0.0447], ["Ge", 0.6327, 0.8898, 0.0472], ["Ge", 0.8918, 0.6303, 0.0397], ["Ge", 0.0158, 0.2653, 0.9886], ["Ge", 0.3106, 0.9708, 0.9976], ["Ge", 0.0436, 0.738, 0.9887], ["Ge", 0.2427, 0.5239, 0.0063], ["Ge", 0.5149, 0.2346, 0.9991], ["Ge", 0.7456, 0.0358, 0.0035], ["Ge", 0.4715, 0.8096, 0.0045], ["Ge", 0.7979, 0.4634, 0.996], ["O", 0.7547, 0.8422, 0.4946], ["Al", 0.1786, 0.6297, 0.8753], ["Al", 0.4612, 0.6922, 0.7407], ["O", 0.3944, 0.0479, 0.7694], ["O", 0.5169, 0.3698, 0.7653], ["O", 0.7333, 0.8497, 0.8935], ["Al", 0.4101, 0.0843, 0.6405], ["O", 0.4283, 0.6817, 0.6799], ["O", 0.6415, 0.6367, 0.4723], ["O", 0.2745, 0.3741, 0.8895], ["O", 0.1918, 0.1717, 0.8066], ["O", 0.9231, 0.3406, 0.7614], ["O", 0.3458, 0.3845, 0.7084], ["Al", 0.0087, 0.5031, 0.5514], ["Al", 0.465, 0.8306, 0.6701], ["Al", 0.8255, 0.1953, 0.8465], ["Al", 0.7192, 0.0325, 0.7957], ["Al", 0.7792, 0.2688, 0.7501], ["O", 0.5223, 0.7945, 0.5399], ["Al", 0.2161, 0.7726, 0.5489], ["Al", 0.2469, 0.5474, 0.6008], ["O", 0.8173, 0.5185, 0.7159], ["O", 0.1336, 0.0642, 0.66], ["Al", 0.8041, 0.0231, 0.7114], ["O", 0.6616, 0.9824, 0.5665], ["O", 0.045, 0.4823, 0.4988], ["Al", 0.1737, 0.1465, 0.6126], ["Al", 0.0737, 0.6294, 0.7714], ["O", 0.111, 0.1466, 0.9779], ["Al", 0.7567, 0.6254, 0.767], ["O", 0.0361, 0.7864, 0.7764], ["O", 0.6051, 0.8324, 0.6414], ["O", 0.7427, 0.6024, 0.6513], ["O", 0.5641, 0.0044, 0.9102], ["Al", 0.4415, 0.1077, 0.9111], ["O", 0.3079, 0.0387, 0.9419], ["Al", 0.0838, 0.685, 0.6668], ["O", 0.3907, 0.878, 0.4669], ["O", 0.7321, 0.4887, 0.7994], ["O", 0.9074, 0.927, 0.5854], ["O", 0.06, 0.3751, 0.8339], ["Al", 0.5962, 0.2488, 0.621], ["O", 0.2984, 0.3815, 0.804], ["Al", 0.2806, 0.4447, 0.7547], ["O", 0.99, 0.3948, 0.6789], ["Al", 0.5753, 0.7858, 0.819], ["Al", 0.6655, 0.6982, 0.6196], ["Al", 0.5786, 0.4871, 0.7896], ["O", 0.7707, 0.0425, 0.8494], ["O", 0.3581, 0.4673, 0.6258], ["O", 0.153, 0.6268, 0.9774], ["O", 0.6524, 0.0431, 0.7346], ["Al", 0.463, 0.6495, 0.5539], ["Al", 0.9705, 0.4717, 0.7313], ["O", 0.9323, 0.5682, 0.7854], ["Al", 0.5874, 0.8451, 0.9117], ["Al", 0.869, 0.4793, 0.8284], ["Al", 0.3541, 0.6238, 0.8138], ["O", 0.3289, 0.1693, 0.6777], ["Al", 0.9363, 0.5803, 0.9134], ["O", 0.0603, 0.0061, 0.8979], ["O", 0.5387, 0.744, 0.873], ["O", 0.829, 0.4874, 0.9393], ["O", 0.0033, 0.9516, 0.5015], ["Al", 0.4139, 0.1736, 0.5433], ["O", 0.561, 0.4877, 0.6818], ["O", 0.6205, 0.1241, 0.9892], ["O", 0.157, 0.1949, 0.8853], ["O", 0.5941, 0.9349, 0.804], ["Al", 0.9154, 0.8465, 0.7491], ["O", 0.9402, 0.6324, 0.5588], ["Al", 0.3293, 0.3274, 0.6569], ["O", 0.7386, 0.197, 0.7971], ["Al", 0.1573, 0.0937, 0.929], ["O", 0.3319, 0.1408, 0.5924], ["Al", 0.9246, 0.7599, 0.5878], ["Al", 0.6585, 0.9729, 0.6251], ["O", 0.1729, 0.659, 0.8165], ["O", 0.1445, 0.7765, 0.8842], ["O", 0.2877, 0.9065, 0.5496], ["O", 0.9532, 0.7161, 0.9392], ["O", 0.4935, 0.5458, 0.8301], ["Al", 0.6807, 0.1295, 0.5449], ["O", 0.9402, 0.1986, 0.6404], ["O", 0.4952, 0.8464, 0.7244], ["O", 0.701, 0.1604, 0.4919], ["O", 0.0787, 0.5269, 0.8976], ["O", 0.2208, 0.7169, 0.4969], ["Al", 0.6797, 0.8411, 0.542], ["O", 0.9484, 0.4009, 0.5915], ["O", 0.8598, 0.6065, 0.8662], ["O", 0.8443, 0.3119, 0.9834], ["Al", 0.4802, 0.5976, 0.8828], ["O", 0.0838, 0.8102, 0.5725], ["O", 0.8005, 0.1677, 0.5792], ["Al", 0.0531, 0.2693, 0.7913], ["O", 0.3468, 0.5873, 0.7581], ["O", 0.3957, 0.1687, 0.8645], ["Al", 0.9769, 0.243, 0.6943], ["Al", 0.8493, 0.3245, 0.9204], ["Al", 0.0944, 0.8159, 0.8293], ["O", 0.4653, 0.5421, 0.5146], ["O", 0.9437, 0.7205, 0.6434], ["O", 0.8424, 0.3562, 0.8632], ["O", 0.4974, 0.4903, 0.9201], ["O", 0.5973, 0.6177, 0.7544], ["O", 0.1809, 0.2964, 0.6339], ["Al", 0.074, 0.4171, 0.6287], ["O", 0.5311, 0.7719, 0.9554], ["Al", 0.0385, 0.9529, 0.5549], ["O", 0.1855, 0.0027, 0.7353], ["Al", 0.0916, 0.087, 0.8482], ["Al", 0.2521, 0.0336, 0.7852], ["O", 0.3873, 0.9384, 0.6462], ["O", 0.7257, 0.7336, 0.8119], ["Al", 0.296, 0.2697, 0.8423], ["O", 0.7914, 0.9833, 0.9549], ["Al", 0.4164, 0.9028, 0.5236], ["O", 0.7184, 0.3478, 0.629], ["Al", 0.1079, 0.9332, 0.692], ["O", 0.5388, 0.6193, 0.6024], ["O", 0.9559, 0.9296, 0.7034], ["O", 0.1264, 0.4854, 0.7515], ["Al", 0.7364, 0.0272, 0.9039], ["Al", 0.0276, 0.8539, 0.91], ["O", 0.0627, 0.0889, 0.5801], ["O", 0.1452, 0.5599, 0.6437], ["Al", 0.3871, 0.3884, 0.9282], ["O", 0.5579, 0.2195, 0.5648], ["O", 0.3126, 0.4183, 0.9758], ["O", 0.1009, 0.2279, 0.7294], ["O", 0.3291, 0.6225, 0.8718], ["O", 0.4366, 0.7519, 0.796], ["O", 0.0781, 0.8756, 0.9641], ["O", 0.7873, 0.013, 0.652], ["Al", 0.5168, 0.3572, 0.711], ["O", 0.1412, 0.1293, 0.4754], ["O", 0.1623, 0.9567, 0.8228], ["Al", 0.8989, 0.0645, 0.6123], ["O", 0.0098, 0.6297, 0.7124], ["O", 0.3138, 0.6668, 0.5745], ["O", 0.1462, 0.4644, 0.5743], ["O", 0.4726, 0.046, 0.5113], ["O", 0.6832, 0.3267, 0.7113], ["O", 0.458, 0.2443, 0.9447], ["O", 0.486, 0.2957, 0.6543], ["O", 0.7887, 0.1856, 0.9058], ["O", 0.8591, 0.1666, 0.7174], ["O", 0.834, 0.9641, 0.7671], ["Al", 0.8515, 0.2939, 0.6079], ["Al", 0.5206, 0.975, 0.7551], ["Al", 0.8148, 0.7597, 0.8575], ["O", 0.1686, 0.8029, 0.6774], ["Al", 0.1128, 0.3628, 0.8874], ["Al", 0.859, 0.6546, 0.6862], ["O", 0.5675, 0.096, 0.635], ["O", 0.3331, 0.2558, 0.5068], ["O", 0.8558, 0.3601, 0.4743], ["O", 0.8117, 0.741, 0.7304], ["Al", 0.4653, 0.5595, 0.649], ["O", 0.7528, 0.7579, 0.5803], ["Al", 0.7126, 0.4556, 0.6774], ["O", 0.0087, 0.323, 0.9319], ["O", 0.9705, 0.16, 0.8241], ["O", 0.9518, 0.8321, 0.8571], ["Al", 0.2036, 0.1326, 0.7059]]}, "structure_after_r2scan": {"lattice_angstrom": [[11.361, 0.0, 0.0], [0.0, 11.361, 0.0], [0.0, 0.0, 31.354]], "sites_fractional": [["Ge", 0.0278, 0.0179, 0.454], ["Ge", 0.2382, 0.2286, 0.4598], ["Ge", 0.9618, 0.4542, 0.453], ["Ge", 0.2624, 0.7626, 0.4467], ["Ge", 0.4763, 0.9951, 0.4492], ["Ge", 0.7535, 0.2468, 0.4519], ["Ge", 0.5157, 0.5323, 0.4594], ["Ge", 0.729, 0.7416, 0.45], ["Ge", 0.1227, 0.3684, 0.4115], ["Ge", 0.3651, 0.1338, 0.4064], ["Ge", 0.1246, 0.8797, 0.4059], ["Ge", 0.3782, 0.6221, 0.4073], ["Ge", 0.6152, 0.3748, 0.4136], ["Ge", 0.8795, 0.1211, 0.4091], ["Ge", 0.6229, 0.8792, 0.4059], ["Ge", 0.8751, 0.6219, 0.4119], ["Ge", 0.0027, 0.2466, 0.3627], ["Ge", 0.2501, 0.9998, 0.3607], ["Ge", 0.9983, 0.7466, 0.3636], ["Ge", 0.2473, 0.4957, 0.3641], ["Ge", 0.5001, 0.2531, 0.3633], ["Ge", 0.7528, 0.0019, 0.3624], ["Ge", 0.4977, 0.7507, 0.3615], ["Ge", 0.746, 0.499, 0.3651], ["Ge", 0.125, 0.125, 0.317], ["Ge", 0.375, 0.375, 0.317], ["Ge", 0.125, 0.625, 0.317], ["Ge", 0.375, 0.875, 0.317], ["Ge", 0.625, 0.125, 0.317], ["Ge", 0.875, 0.375, 0.317], ["Ge", 0.625, 0.625, 0.317], ["Ge", 0.875, 0.875, 0.317], ["Ge", 0.0, 0.0, 0.2718], ["Ge", 0.25, 0.25, 0.2718], ["Ge", 0.0, 0.5, 0.2718], ["Ge", 0.25, 0.75, 0.2718], ["Ge", 0.5, 0.0, 0.2718], ["Ge", 0.75, 0.25, 0.2718], ["Ge", 0.5, 0.5, 0.2718], ["Ge", 0.75, 0.75, 0.2718], ["Ge", 0.125, 0.375, 0.2265], ["Ge", 0.375, 0.125, 0.2265], ["Ge", 0.125, 0.875, 0.2265], ["Ge", 0.375, 0.625, 0.2265], ["Ge", 0.625, 0.375, 0.2265], ["Ge", 0.875, 0.125, 0.2265], ["Ge", 0.625, 0.875, 0.2265], ["Ge", 0.875, 0.625, 0.2265], ["Ge", 0.0, 0.25, 0.1812], ["Ge", 0.25, 0.0, 0.1812], ["Ge", 0.0, 0.75, 0.1812], ["Ge", 0.25, 0.5, 0.1812], ["Ge", 0.5, 0.25, 0.1812], ["Ge", 0.75, 0.0, 0.1812], ["Ge", 0.5, 0.75, 0.1812], ["Ge", 0.75, 0.5, 0.1812], ["Ge", 0.125, 0.125, 0.1359], ["Ge", 0.375, 0.375, 0.1359], ["Ge", 0.125, 0.625, 0.1359], ["Ge", 0.375, 0.875, 0.1359], ["Ge", 0.625, 0.125, 0.1359], ["Ge", 0.875, 0.375, 0.1359], ["Ge", 0.625, 0.625, 0.1359], ["Ge", 0.875, 0.875, 0.1359], ["Ge", 0.9983, 0.0089, 0.0878], ["Ge", 0.2477, 0.2486, 0.0899], ["Ge", 0.9998, 0.4965, 0.0921], ["Ge", 0.2428, 0.7559, 0.0897], ["Ge", 0.5026, 0.0013, 0.0927], ["Ge", 0.7464, 0.257, 0.0875], ["Ge", 0.4962, 0.5058, 0.0892], ["Ge", 0.7528, 0.745, 0.0889], ["Ge", 0.1192, 0.3734, 0.0465], ["Ge", 0.3793, 0.1255, 0.0467], ["Ge", 0.1415, 0.9029, 0.0405], ["Ge", 0.375, 0.6384, 0.0456], ["Ge", 0.6125, 0.3827, 0.0399], ["Ge", 0.8778, 0.1395, 0.0405], ["Ge", 0.6298, 0.8801, 0.0478], ["Ge", 0.8735, 0.6052, 0.0432], ["Ge", 0.0185, 0.2458, 0.9921], ["Ge", 0.3196, 0.9672, 0.9995], ["Ge", 0.0141, 0.6951, 0.9936], ["Ge", 0.2385, 0.5108, 0.0082], ["Ge", 0.5139, 0.2238, 0.9989], ["Ge", 0.7338, 0.0215, 0.0025], ["Ge", 0.4696, 0.7996, 0.0057], ["Ge", 0.7732, 0.4543, 0.9939], ["O", 0.7432, 0.8323, 0.4948], ["Al", 0.1716, 0.6085, 0.8729], ["Al", 0.4571, 0.6662, 0.7408], ["O", 0.3818, 0.0237, 0.7715], ["O", 0.505, 0.3433, 0.7662], ["O", 0.7265, 0.8245, 0.8934], ["Al", 0.3969, 0.0631, 0.6413], ["O", 0.4201, 0.6605, 0.6801], ["O", 0.6366, 0.6271, 0.4691], ["O", 0.2611, 0.35, 0.8893], ["O", 0.1844, 0.1607, 0.8093], ["O", 0.9112, 0.3227, 0.7641], ["O", 0.3313, 0.3605, 0.7091], ["Al", 0.997, 0.481, 0.5515], ["Al", 0.4537, 0.8102, 0.6712], ["Al", 0.8132, 0.1729, 0.8482], ["Al", 0.7064, 0.0122, 0.7961], ["Al", 0.7673, 0.2519, 0.7515], ["O", 0.5118, 0.7763, 0.5388], ["Al", 0.205, 0.7559, 0.5472], ["Al", 0.2335, 0.5267, 0.5997], ["O", 0.8078, 0.4959, 0.7146], ["O", 0.1185, 0.0471, 0.6618], ["Al", 0.7896, 0.0059, 0.7117], ["O", 0.6487, 0.9649, 0.5664], ["O", 0.0402, 0.4666, 0.4991], ["Al", 0.1605, 0.1251, 0.6134], ["Al", 0.0587, 0.6124, 0.7697], ["O", 0.1214, 0.1338, 0.9814], ["Al", 0.753, 0.5979, 0.7677], ["O", 0.0246, 0.7711, 0.7744], ["O", 0.592, 0.8132, 0.6411], ["O", 0.7272, 0.5833, 0.6515], ["O", 0.5569, 0.9843, 0.9091], ["Al", 0.4376, 0.0924, 0.9112], ["O", 0.307, 0.0242, 0.9421], ["Al", 0.0702, 0.6675, 0.6658], ["O", 0.3838, 0.8663, 0.4658], ["O", 0.7303, 0.4581, 0.7995], ["O", 0.8924, 0.9065, 0.5844], ["O", 0.0362, 0.3613, 0.8353], ["Al", 0.5826, 0.2282, 0.6213], ["O", 0.2898, 0.3816, 0.806], ["Al", 0.2651, 0.4268, 0.7534], ["O", 0.9804, 0.3714, 0.6794], ["Al", 0.5685, 0.7606, 0.8194], ["Al", 0.6514, 0.6788, 0.6191], ["Al", 0.578, 0.456, 0.7899], ["O", 0.7593, 0.0195, 0.8494], ["O", 0.3435, 0.4478, 0.6263], ["O", 0.1406, 0.6113, 0.9809], ["O", 0.6382, 0.0235, 0.7356], ["Al", 0.4507, 0.6318, 0.5526], ["Al", 0.9591, 0.4505, 0.7308], ["O", 0.9191, 0.5497, 0.7838], ["Al", 0.5798, 0.8243, 0.9113], ["Al", 0.8735, 0.4477, 0.8279], ["Al", 0.3583, 0.5792, 0.8125], ["O", 0.3158, 0.1479, 0.6783], ["Al", 0.9346, 0.5673, 0.913], ["O", 0.06, 0.9775, 0.9059], ["O", 0.5308, 0.72, 0.8737], ["O", 0.8282, 0.4896, 0.9417], ["O", 0.9924, 0.9429, 0.5], ["Al", 0.4015, 0.1562, 0.5438], ["O", 0.5465, 0.4655, 0.6816], ["O", 0.6082, 0.1062, 0.9865], ["O", 0.132, 0.1756, 0.8892], ["O", 0.5835, 0.9101, 0.8044], ["Al", 0.9004, 0.8275, 0.7483], ["O", 0.9279, 0.6102, 0.559], ["Al", 0.3164, 0.3063, 0.657], ["O", 0.7292, 0.1765, 0.798], ["Al", 0.1565, 0.0783, 0.932], ["O", 0.3192, 0.1202, 0.5929], ["Al", 0.9106, 0.7392, 0.5868], ["Al", 0.6451, 0.954, 0.6249], ["O", 0.149, 0.6405, 0.8165], ["O", 0.1394, 0.756, 0.8842], ["O", 0.2805, 0.8875, 0.5494], ["O", 0.9562, 0.7096, 0.9388], ["O", 0.4958, 0.5128, 0.8319], ["Al", 0.6684, 0.1128, 0.5443], ["O", 0.9264, 0.1775, 0.6404], ["O", 0.4858, 0.8229, 0.7257], ["O", 0.6931, 0.1562, 0.4922], ["O", 0.0754, 0.5081, 0.8995], ["O", 0.2118, 0.7069, 0.4943], ["Al", 0.6684, 0.8238, 0.5419], ["O", 0.9352, 0.3802, 0.592], ["O", 0.863, 0.5872, 0.8648], ["O", 0.7891, 0.304, 0.9787], ["Al", 0.4733, 0.5742, 0.883], ["O", 0.07, 0.7913, 0.5695], ["O", 0.7881, 0.1476, 0.5792], ["Al", 0.0385, 0.2494, 0.7925], ["O", 0.3382, 0.5643, 0.7563], ["O", 0.3865, 0.1546, 0.8649], ["Al", 0.966, 0.2193, 0.6938], ["Al", 0.8335, 0.3006, 0.9228], ["Al", 0.0858, 0.7942, 0.8273], ["O", 0.4584, 0.53, 0.5116], ["O", 0.9295, 0.7018, 0.6427], ["O", 0.8283, 0.3339, 0.8661], ["O", 0.4845, 0.4714, 0.9219], ["O", 0.5924, 0.5872, 0.7547], ["O", 0.1683, 0.2751, 0.6345], ["Al", 0.0617, 0.3961, 0.6287], ["O", 0.5237, 0.7576, 0.9563], ["Al", 0.0226, 0.9344, 0.5537], ["O", 0.1712, 0.9854, 0.7371], ["Al", 0.08, 0.0676, 0.8518], ["Al", 0.2389, 0.0175, 0.787], ["O", 0.3736, 0.9179, 0.6485], ["O", 0.7177, 0.7076, 0.8121], ["Al", 0.2946, 0.2594, 0.8408], ["O", 0.7804, 0.9587, 0.9553], ["Al", 0.4082, 0.8866, 0.5228], ["O", 0.7048, 0.327, 0.6295], ["Al", 0.0938, 0.915, 0.6934], ["O", 0.5245, 0.5999, 0.6016], ["O", 0.9413, 0.9122, 0.7031], ["O", 0.1131, 0.4661, 0.7516], ["Al", 0.7282, 0.0045, 0.9041], ["Al", 0.0181, 0.8289, 0.9063], ["O", 0.0494, 0.0665, 0.5813], ["O", 0.1304, 0.5422, 0.6424], ["Al", 0.3737, 0.3693, 0.9286], ["O", 0.5451, 0.2006, 0.5653], ["O", 0.2953, 0.4046, 0.9744], ["O", 0.0874, 0.2081, 0.7313], ["O", 0.3216, 0.5941, 0.8686], ["O", 0.4336, 0.7165, 0.7968], ["O", 0.0546, 0.8445, 0.9965], ["O", 0.7737, 0.9936, 0.6522], ["Al", 0.5039, 0.3357, 0.7116], ["O", 0.1315, 0.1218, 0.474], ["O", 0.1485, 0.941, 0.8249], ["Al", 0.8857, 0.0434, 0.6122], ["O", 0.998, 0.6092, 0.7112], ["O", 0.2995, 0.6449, 0.5722], ["O", 0.1338, 0.4395, 0.5745], ["O", 0.4651, 0.0308, 0.5108], ["O", 0.6711, 0.3084, 0.7123], ["O", 0.4491, 0.2293, 0.9449], ["O", 0.4722, 0.2747, 0.6545], ["O", 0.7842, 0.1577, 0.9068], ["O", 0.8461, 0.1495, 0.7182], ["O", 0.8204, 0.9445, 0.767], ["Al", 0.8381, 0.2734, 0.6083], ["Al", 0.5084, 0.9524, 0.7563], ["Al", 0.8073, 0.736, 0.8567], ["O", 0.1537, 0.7859, 0.6772], ["Al", 0.0987, 0.3423, 0.8893], ["Al", 0.8457, 0.6342, 0.6856], ["O", 0.5537, 0.0755, 0.6353], ["O", 0.3235, 0.2392, 0.5069], ["O", 0.8471, 0.3587, 0.4731], ["O", 0.8001, 0.7185, 0.7306], ["Al", 0.4529, 0.5388, 0.6484], ["O", 0.7394, 0.7368, 0.5796], ["Al", 0.6986, 0.4354, 0.6776], ["O", 0.9933, 0.3052, 0.9369], ["O", 0.9608, 0.1387, 0.8262], ["O", 0.9436, 0.8139, 0.8558], ["Al", 0.191, 0.1142, 0.707]]}, "definitions": "The barrier for holes is the channel's valence edge less the insulator's, and that for electrons is the insulator's conduction edge less the channel's. By our own rule, the glass's valence edge passes over one filled level for every 20 anions, which in oxides usually puts it 0.2 to 0.7 eV under the highest, and with nitrogen can put it further. Its conduction edge passes over up to as many empty levels that are spread over fewer than ten atoms.", "run_times": ["r²SCAN and HSE06 on the channel's crystal in our DFT code (8 atoms): 44 s on 16 vCPUs (Intel Xeon).", "melt, quench and vibrations of the glass with PET-MAD, 6 runs (125 atoms): 1,840 to 2,189 s each on 4 vCPUs (Intel Xeon).", "r²SCAN relaxation of the glass in our DFT code, 6 runs (125 atoms): 111 to 282 s each on 16 vCPUs (AMD EPYC, Intel Xeon).", "levels of the glass in our DFT code, once with HSE06 and twice with dielectric-dependent PBE0, 6 runs (125 atoms): 141 to 354 s each on 16 vCPUs (AMD EPYC, Intel Xeon).", "melt and quench of the insulator on the channel with PET-MAD, 10 runs (254 atoms): 666 to 2,299 s each on 16 vCPUs (AMD EPYC, Intel Xeon).", "r²SCAN relaxation of the stack in our DFT code, 10 runs (254 atoms): 163 to 1,017 s each on 16 vCPUs (AMD EPYC, Intel Xeon)."]}